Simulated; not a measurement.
{"formula": "LaYO2Te", "space_group": "I4mm", "property": "Seebeck coefficient against doping and temperature", "of": {"carriers": "electrons"}, "method": {"name": "Boltzmann equation at a constant relaxation time, on HSE06's bands with spin–orbit coupling, as our own script fitted them to its levels and r²SCAN's", "program": "The DFT code and BoltzTraP2 26.3.1", "known_error": "In our only tests with gaps over 1 eV in r²SCAN, on three oxides and TiCoSb, whose gaps reach 2.2 eV, it fell short of all 14 measured coefficients, typically by a third."}, "notes": ["BoltzTraP2 interpolated the bands from 417 k-points that symmetry leaves distinct, and misses further points near the edges by about 1 meV.", "Each mass is that of one parabolic band with as many electrons and the same conductivity or Seebeck coefficient.", "While one sign of carrier conducts, the coefficient depends on how the relaxation time changes with energy, and not on its length. The second set of values has scattering in proportion to the density of states, which in doped crystals missed measurements by more, nearly always falling short, and sometimes had the wrong sign.", "The highest power factor is sought among the dopings of 10¹⁷ to 10²¹ per cm³ that give the coefficient the carriers' own sign, and leave the Fermi level within 0.5 eV of the gap.", "Doping only moves the Fermi level in the static crystal's bands, which is crude at 10²¹ per cm³. Phonon drag and polarons are left out, and whether the crystal can be so doped or so heated isn't calculated.", "The remaining notes are on the crystal's structure and ground state.", "The gap in r²SCAN is typically 20 to 30% too narrow, by our tests."], "caution": "Some of these results are doubtful; see the notes after them.", "structure": {"cell": {"a": 4.024, "c": 12.85}, "sites": [["La", "2a", 0, 0, 0], ["Y", "2a", 0, 0, 0.3224], ["O", "4b", 0, 0.5, 0.4023], ["Te", "2a", 0, 0, 0.6629]], "relaxed_in": "r²SCAN", "starting_structure": "a calculated one from the Alexandria database"}, "values": {"net_doping_per_cm3": [1e+18, 1e+19, 1e+20, 1e+21], "seebeck_coefficient_microvolt_per_K": {"300 K": [-676, -478, -278, -80], "600 K": [-726, -528, -329, -126], "900 K": [-755, -557, -358, -155]}, "seebeck_coefficient_with_scattering_by_density_of_states_microvolt_per_K": {"300 K": [-688, -489, -289, -90], "600 K": [-741, -542, -343, -138], "900 K": [-767, -569, -370, -164]}, "seebeck_coefficient_by_axis_microvolt_per_K": {"a": {"300 K": [-676, -478, -278, -80], "600 K": [-726, -528, -329, -126], "900 K": [-755, -557, -358, -155]}, "c": {"300 K": [-691, -492, -292, -82], "600 K": [-732, -534, -334, -123], "900 K": [-758, -559, -360, -156]}}, "conductivity_over_relaxation_time_1e18_per_ohm_m_s": {"300 K": [0.011, 0.11, 1.1, 13], "600 K": [0.012, 0.12, 1.3, 14], "900 K": [0.013, 0.13, 1.4, 15]}, "conductivity_over_relaxation_time_by_axis_1e18_per_ohm_m_s": {"a": {"300 K": [0.016, 0.16, 1.7, 20], "600 K": [0.019, 0.19, 1.9, 21], "900 K": [0.02, 0.2, 2.0, 22]}, "c": {"300 K": [0.00022, 0.0022, 0.023, 0.31], "600 K": [0.00028, 0.0028, 0.028, 0.32], "900 K": [0.0003, 0.003, 0.031, 0.33]}}, "fermi_level_above_the_conduction_band_bottom_eV": {"300 K": [-0.15, -0.09, -0.03, 0.09], "600 K": [-0.33, -0.21, -0.09, 0.08], "900 K": [-0.52, -0.34, -0.16, 0.07]}, "conductivity_mass_in_electron_masses": {"300 K": [2.6, 2.6, 2.5, 2.1], "600 K": [2.3, 2.3, 2.2, 2.0], "900 K": [2.1, 2.1, 2.1, 1.9]}, "seebeck_mass_in_electron_masses": {"300 K": [4.1, 4.1, 4.0, 2.8], "600 K": [3.0, 3.0, 3.0, 2.4], "900 K": [2.5, 2.5, 2.5, 2.1]}, "highest_power_factor_over_relaxation_time_1e10_W_per_m_K2_s": {"300 K": 12, "600 K": 24, "900 K": 35}, "doping_at_that_power_factor_per_cm3": {"300 K": 4e+20, "600 K": 6e+20, "900 K": 9e+20}, "seebeck_coefficient_at_that_power_factor_microvolt_per_K": {"300 K": -166, "600 K": -167, "900 K": -166}, "gap_of_these_bands_eV": 2.2}, "ground_state": {"method": "r²SCAN", "program": "dft", "energy_above_hull_meV_per_atom": 21, "magnetic_order": "none"}, "notes_on_the_results": {"notes": ["The bands are r²SCAN's, corrected by a fit to HSE06's own levels at 59 k-points. Near the edges the fit misses a point that is left out of it by about 1 meV, on average.", "The bands have a gap of 2.20 eV, against a gap of 1.94 eV in r²SCAN with spin–orbit coupling. HSE06 places f bands only roughly, so these results would be unreliable if the narrow f bands of La lay near a band edge, which this calculation doesn't tell.", "Within 0.3 eV of their bottom, the conduction bands have minima at the zone-boundary point k = (0.5, 0.5, 0.5) (one valley). Here k is in the reciprocal axes of the conventional cell. Valleys with a barrier of under 15 meV between them count as one.", "The values without an axis are for grains of all orientations side by side. It can conduct under 5% as well along c as it does at best, so the coefficient there is of little use."]}, "run_times": {"this_property": ["r²SCAN+SOC single point with band energies, 3 runs (5 atoms, 100 k-points): from 24 s (bands at 12 k-points) to 38 s (bands at 48 k-points) on 4 vCPUs (Intel Xeon), summing to 91 s.", "r²SCAN+SOC single point with band energies, 3 runs (5 atoms, 100 k-points): from 14 s (bands at 175 k-points) to 16 s (bands at 120 k-points) on 16 vCPUs (Intel Xeon), summing to 45 s.", "Gaussian-process model of a hybrid's correction to the bands, 3 runs: 1 to 2 s each on 4 vCPUs (AMD EPYC), summing to 4 s.", "HSE06+SOC single point with band energies, 2 runs (5 atoms, 75 k-points, light settings): 47 s (bands at 27 k-points) and 53 s (bands at 20 k-points) on 16 vCPUs.", "BoltzTraP2, band interpolation and Boltzmann transport (5 atoms, 8 bands, 417 irreducible k-points): 5 s on 4 vCPUs (AMD EPYC).", "BoltzTraP2, band interpolation and search for valleys (5 atoms, 8 bands, 417 irreducible k-points): 3 s on 4 vCPUs (AMD EPYC).", "Together these used 46 vCPU-minutes."]}}